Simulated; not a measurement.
{"formula": "Na4NiTeO6", "space_group": "P-1", "property": "magnetic ground state among collinear orders", "method": {"name": "r²SCAN+U (U = 2.4 eV on Ni)", "program": "dft", "known_error": "On oxides and halides with a U in our tests, it told rightly whether a magnet has a net moment or is an antiferromagnet in 158 of 184, missed measured ordered moments by 0.3 μB on average, and gave an order to 10 of 11 that really have none. Its competing phases and elements may have used one too. Put on one zero, their energies agreed within 0.13 meV per atom in nine of ten, but about one magnetic run in fifty ended in another state."}, "notes": ["The moments are spins alone, and a site's is that within a sphere whose radius is about 0.4 of its atom's shortest bond.", "A label such as O1 counts that element's sites, in the structure's order.", "The values with spin–orbit coupling rest on a further run, with no atom moved and the spins started along c. All the others leave it out.", "In our tests on oxides of divalent Mn or Ni, the gap in r²SCAN with a U was mostly too narrow, by up to 1.8 eV."], "caution": "Some of these results are doubtful; see the notes after them.", "structure": {"cell": {"a": 5.4, "b": 5.638, "c": 9.531, "alpha": 73.18, "beta": 89.73, "gamma": 80.6}, "sites": [["Na", "1a", 0, 0, 0], ["Na", "1f", 0.5, 0, 0.5], ["Na", "2i", 0.0072, 0.9938, 0.6568], ["Na", "2i", 0.2479, 0.4964, 0.9198], ["Na", "2i", 0.4802, 0.9944, 0.8307], ["Ni", "2i", 0.2499, 0.4973, 0.5827], ["Te", "2i", 0.2519, 0.5064, 0.2559], ["O", "2i", 0.0826, 0.287, 0.7678], ["O", "2i", 0.1272, 0.3041, 0.4441], ["O", "2i", 0.152, 0.288, 0.156], ["O", "2i", 0.3546, 0.7255, 0.08], ["O", "2i", 0.3747, 0.699, 0.3786], ["O", "2i", 0.4129, 0.7003, 0.6995]], "relaxed_in": "r²SCAN+U (U = 2.4 eV on Ni)", "starting_structure": "a measured one from the Crystallography Open Database"}, "values": {"magnetic_order": "ferromagnetic", "kind_of_order_is_decided_in_this_method": false, "net_moment_μB_per_formula_unit": 2.0, "magnetisation_T": 0.17, "site_moments_μB": {"Ni": 1.7, "O1": 0.04, "O2": 0.08, "O5": 0.08, "O6": 0.04}, "with_spin_orbit": {"sizes_of_spin_moments_μB": {"Ni": 1.69}, "net_spin_moment_μB_per_formula_unit": 2.0}, "without_it_on_the_same_k_points": {"sizes_of_spin_moments_μB": {"Ni": 1.7}, "net_spin_moment_μB_per_formula_unit": 2.0}, "list_of_orders": [{"order": "spins opposed in none of the Ni–Ni pairs at 3.12 Å, all at 5.64 Å and all at 8.39 Å", "energy_meV_per_magnetic_atom": 0.0}, {"order": "spins opposed in none of the Ni–Ni pairs at 3.12 Å, all at 5.64 Å and none at 8.39 Å", "energy_meV_per_magnetic_atom": 0.0}, {"order": "spins opposed in none of the Ni–Ni pairs at 3.12 Å, none at 5.64 Å and all at 8.39 Å", "energy_meV_per_magnetic_atom": 0.0}, {"order": "parallel spins", "energy_meV_per_magnetic_atom": 0}, {"order": "spins opposed in all of the Ni–Ni pairs at 3.12 Å, 1/3 at 5.64 Å and none at 8.39 Å", "energy_meV_per_magnetic_atom": 5.2}]}, "ground_state": {"method": "r²SCAN+U", "program": "dft", "energy_above_hull_meV_per_atom": 0}, "notes_on_the_results": {"notes": ["By their coarse meshes of k-points, the list's energies can be several meV off.", "The magnetic order is undecided, since the lowest states are too close to rank with confidence. One of them has opposed spins and no net moment, and the values are for another.", "This is the lowest state found from 17 collinear starts. The list's distances and energies, per Ni, are from rougher runs with fewer k-points, on the structure relaxed from parallel spins. With the full k-points, and relaxed only where that promised a gain, the best other state lies within 0.1 meV per Ni of it. The gap depends on the order: in r²SCAN+U and on the same k-points, another state, with opposed spins and no net moment, has a gap that is 0.07 eV wider. The list leaves out further states, from +2.5 up."]}}